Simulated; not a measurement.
{"formula": "YCoO3", "space_group": "Pnma", "property": "self-trapping of a carrier as a small polaron", "of": {"carrier": "hole"}, "method": {"name": "r²SCAN supercell at one k-point, searched from several distortions in PBEsol, with the carrier's self-interaction avoided by taking its energy from an orbital of the distorted, neutral cell and its forces from a run with a twentieth of it, and corrected for the cell's size", "program": "VASP 6.6.1, with our DFT code for the permittivities, and pydefect 0.10.1 for the correction", "known_error": "In 34 cases in oxides and halides, of which only three were free holes, it agreed with measurement on whether a carrier traps itself."}, "notes": ["The remaining notes are on the crystal's structure and ground state.", "A real form can lie above another if it is made at high pressure or temperature. DFT can also misrank two forms, as r²SCAN puts rutile above anatase, and hcp Co above bcc."], "caution": "The crystal's structure or ground state is in some doubt; see the notes after the results.", "structure": {"cell": {"a": 5.413, "b": 7.358, "c": 5.131}, "sites": [["Y", "4c", 0.0697, 0.25, 0.4816], ["Co", "4a", 0, 0, 0], ["O", "4c", 0.4739, 0.25, 0.5968], ["O", "8d", 0.2, 0.5488, 0.6945]], "relaxed_in": "r²SCAN", "starting_structure": "a calculated one from the Materials Project"}, "values": {"trapping_energy_eV": null}, "ground_state": {"method": "r²SCAN", "program": "our DFT code", "energy_above_hull_meV_per_atom": 14, "magnetic_order": "none"}, "notes_on_the_results": {"notes": ["The supercell has 80 atoms, and its images lie 10.3 Å apart. In that cell, at one mean-value k-point, away from Γ, VASP relaxed six starting distortions with PBEsol, in which none gave a state that counts as trapped, and then the likeliest of them with r²SCAN. In r²SCAN, at that k-point, the undistorted cell's highest filled orbital is 78% on Co and 17% on O, counting only what lies within spheres about the atoms. The hole's level is the energy of the highest filled orbital of the distorted, neutral cell.", "In the lowest state whose relaxation finished in r²SCAN, the hole gains 0.05 eV over a free one at the valence-band top, and its level lies 0.31 eV above that edge. In this small cell the hole is on the verge of spreading out, so these numbers are for the lowest-energy structure in which it stayed localised. The true polaron may be a little wider, with a slightly different energy, and its level's depth is less certain than usual. These numbers, and the structure below, are only for information and may be wrong.", "30% of its orbital is on one Co, with 42% in all on three more Co and 7% on one O, up to 7.3 Å away. The first Co's 6 bonds to O, of 1.91 to 1.94 Å, shorten by 0.02 Å.", "These energies already include pydefect's correction for the cell's small size, mostly for the ions' polarisation beyond it. It lowers the hole's energy by 0.10 eV and deepens its level by 0.19 eV, but those parts depend on the supercell. The correction uses a high-frequency permittivity of 8.0 to 8.5 by axis, and a static permittivity of 16.7 to 17.5 by axis.", "The remaining notes are on the crystal's structure and ground state.", "The crystal lies 14 meV per atom above another structure of this formula, one from our own calculations in space group P2_1/m.", "At its size, the gap in r²SCAN is typically 20 to 40% too narrow, by our tests, and can be under half the real one."]}, "run_times": {"this_property": ["Our DFT code, r²SCAN single point, 2 runs (20 atoms): 9 s (54 k-points) and 15 s (200 k-points) on 4 vCPUs (AMD EPYC).", "Our DFT code, r²SCAN DFPT Γ-point phonons, permittivity and Born charges with their ground state (20 atoms, 120 k-points, further k-points of its own for the field's response): 3.2 min on 16 vCPUs (AMD EPYC).", "pydefect, finite-size charge corrections, 5 runs: 2 to 4 s each on 4 vCPUs (Intel Xeon), summing to 15 s."]}}